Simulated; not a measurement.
{"formula": "CuFeO3", "space_group": "R-3", "property": "effective masses", "method": {"name": "r²SCAN+U without spin–orbit coupling or phonons, as the bare bands' conductivity masses, averaged over each edge's carriers at 300 K", "program": "The DFT code and BoltzTraP2 26.3.1", "known_error": "We have no test on magnets, whose masses depend strongly on the functional and the U."}, "notes": ["A carrier's mass is the harmonic mean over directions.", "The distance to the next band is the least at one k-point, among the states within 0.1 eV of the edge.", "A density-of-states mass is that of one band with both spins which would hold as many carriers.", "The moments are held in their order, which a real crystal may have lost at 300 K. Another order, even of nearly the same energy, can halve or double a heavy mass.", "These masses can depend strongly on the U, and with the same U two codes differed by a quarter in one of our tests. Real carriers in such a crystal may hop as small polarons, which are left out.", "Coordinates of k are in the reciprocal axes of the conventional cell.", "The remaining notes are on the crystal's structure and ground state.", "r²SCAN binds monovalent Cu in oxides too weakly against divalent Cu and the metal, by about 0.1 eV for each Cu atom in our test against measurement. So it makes Cu₂O unstable against CuO and Cu, though the real one is stable.", "r²SCAN+U can choose the wrong magnetic order, or give one to a crystal that really has none."], "caution": "Some of these results are doubtful; see the notes after them.", "values": {"electron_mass_mₑ": 2.2, "electron_masses_by_direction_mₑ": {"in the ab plane": 2.7, "along c": 1.6}, "electron_density_of_states_mass_mₑ": 5.5, "effective_density_of_conduction_states_at_300_K_per_cm3": 3.3e+20, "conduction_bottom_at": "near k = (0.19, 0.28, 1.03)", "distance_to_the_next_conduction_band_of_its_spin_eV": 0.0, "distance_to_the_conduction_bottom_of_the_other_spin_eV": 1.32, "hole_mass_mₑ": 1.9, "hole_masses_by_direction_mₑ": {"in the ab plane": 1.6, "along c": 3.1}, "hole_density_of_states_mass_mₑ": 4.6, "effective_density_of_valence_states_at_300_K_per_cm3": 2.5e+20, "valence_top_at": "near k = (0.24, 0.12, 0.73)", "distance_to_the_next_valence_band_of_its_spin_eV": 0.0, "distance_to_the_valence_top_of_the_other_spin_eV": 0.29}, "structure": {"cell": {"a": 4.985, "c": 13.601}, "sites": [["Cu", "6c", 0, 0, 0.1534], ["Fe", "6c", 0, 0, 0.3563], ["O", "18f", 0.0026, 0.3066, 0.7504]], "relaxed_in": "r²SCAN+U (U = 2.5 eV on Fe)", "starting_structure": "a calculated one, made by putting other elements into a structure from the Materials Project or the Crystallography Open Database and relaxing it with the learned potential PET-OMat"}, "ground_state": {"method": "r²SCAN+U", "program": "dft", "energy_above_hull_meV_per_atom": 32, "magnetic_order": "ferrimagnetic"}, "notes_on_the_results": {"notes": ["HSE06 puts the valence top at zone-boundary point k = (0, 0, 1.5), so the holes' masses may differ from these.", "The gap of these bands, 0.75 eV, is well under HSE06's, 1.73, but HSE06 can overstate the gaps of such compounds, so either may be the nearer.", "The remaining notes are on the crystal's structure and ground state.", "The crystal has moments on Cu, which has no U, and in our tests on such compounds the gap in r²SCAN+U was typically a third of HSE06's."]}, "run_times": {"this_property": ["r²SCAN+U single point with band energies, 6 runs (10 atoms, 432 k-points, spin-polarised): from 9 s (bands at 2 k-points) to 21 s (bands at 320 k-points) on 16 vCPUs, summing to 90 s.", "BoltzTraP2, band interpolation and Boltzmann transport (10 atoms, 7 bands, 625 irreducible k-points): 17 s on 4 vCPUs (Intel Xeon).", "Together these used 25 vCPU-minutes."]}}